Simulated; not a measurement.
{"formula": "Mg2GaAl9", "space_group": "P4/mmm", "property": "Bader charges", "method": {"name": "r²SCAN, with Bader's analysis of the density", "program": "our DFT code", "known_error": "In our tests on over 100 crystals, our DFT code's and VASP's mean charges of an element differed by 0.01 e in the median, and by about 0.3 e at most, in perchlorates, where our DFT code's match a calculation with all the electrons."}, "notes": ["Sites are numbered by element in the order of the structure's list, and are given only where an element's atoms differ by 0.05 e or more.", "A Bader charge is not an oxidation state: in a salt it's usually smaller, and in an alloy it also counts how the atoms share the space.", "Our own script averages the atoms' charges, and gives any maximum of the density on a bond between two like atoms of a non-metal or metalloid to those atoms.", "Electrons between the atoms, as in an electride, count as an atom's unless the density has a maximum there."], "values": {"mean_charges_e": {"Mg": 1.55, "Ga": -0.75, "Al": -0.26}, "charges_of_unlike_sites_e": {"Al1": 0.15, "Al2": -0.53, "Al3": -0.49, "Al4": -0.12}, "mean_basin_volumes_Å3": {"Mg": 5.8, "Ga": 19.9, "Al": 19.1}}, "structure": {"cell": {"a": 4.073, "c": 12.241}, "sites": [["Mg", "2g", 0, 0, 0.3322], ["Ga", "1a", 0, 0, 0], ["Al", "1c", 0.5, 0.5, 0], ["Al", "2e", 0, 0.5, 0.5], ["Al", "2h", 0.5, 0.5, 0.3307], ["Al", "4i", 0, 0.5, 0.163]], "relaxed_in": "r²SCAN", "starting_structure": "a calculated one from the Alexandria database"}, "ground_state": {"method": "r²SCAN", "program": "our DFT code", "energy_above_hull_meV_per_atom": 68, "magnetic_order": "none"}, "run_times": {"this_property": ["Our DFT code, r²SCAN single point with Bader charges (12 atoms, 432 k-points): 20 s on 4 vCPUs (AMD EPYC)."]}}